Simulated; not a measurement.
{"formula": "NiPd3", "space_group": "P4/mmm", "property": "surface energy and work function", "of": {"face": "(1 0 2)", "termination": "Pd, with NiPd at 0.10 Å beneath it as cut"}, "method": {"name": "r²SCAN on a slab", "program": "dft", "known_error": "In our r²SCAN tests on four faces of Fe and Ni, work functions were 0.25 to 1.0 eV too low, and Fe's mean surface energy matched measurement; other magnets' are untested."}, "notes": ["The slab was started in the crystal's magnetic order, and no other was tried at the face.", "The surface stress is rough: in our test on one face of a metal, it went from 0.8 to 1.9 N/m with the mesh and the thickness.", "The moments are sizes, for each element's outermost atoms, however deep those lie. Each is within a sphere whose radius is about 0.4 of its atom's shortest bond, so a change in that bond at the face changes the value by that alone.", "The cut breaks 27.7 Pd–Pd (2.75 to 2.80 Å), 15.8 Ni–Pd (2.57 Å) and 4.0 Ni–Ni (2.75 Å) bonds per nm², for the two new faces together.", "The slab is bare and stoichiometric. A learned potential (PET-OMat) chose its cut and starting positions, from which r²SCAN relaxed it. A reconstruction may have been missed, and no other thickness was tried.", "The remaining notes are on the crystal's structure and ground state.", "r²SCAN can give a metal moments that are too large, or that the real one lacks, and can choose the wrong order."], "structure": {"cell": {"a": 2.747, "c": 7.396}, "sites": [["Ni", "1a", 0, 0, 0], ["Pd", "1b", 0, 0, 0.5], ["Pd", "2h", 0.5, 0.5, 0.2277]], "relaxed_in": "r²SCAN", "starting_structure": "a guess, made by putting other elements into another crystal's structure, and relaxing or resizing it with learned potentials", "slab": {"atoms": 20, "thickness_A": 11.0, "surface_cell": {"a": 2.75, "b": 9.21, "gamma": 90.0}}}, "values": {"surface_energy_J_per_m2": 1.57, "work_function_eV": 4.94, "tensile_surface_stress_averaged_over_directions_N_per_m": 1.8, "outer_atoms_move_out_from_slab_middle_A": {"Pd": -0.02}, "moment_within_spheres_of_topmost_atoms_μB": {"Pd": 0.28, "Ni": 1.21}, "their_moment_within_spheres_in_the_crystal_μB": {"Pd": 0.36, "Ni": 1.12}}, "ground_state": {"method": "r²SCAN", "program": "dft", "energy_above_hull_meV_per_atom": 0, "magnetic_order": "ferromagnetic"}, "run_times": {"this_property": ["The learned potential PET-OMat, first guess at the structure, which DFT may not use (4 atoms): 9 s on 4 vCPUs (AMD EPYC).", "The learned potential PET-OMat, screening and relaxations of candidate slabs, 3 runs (at most 96 atoms): from 23 s (1 face) to 2.0 min (14 faces) on 16 vCPUs, summing to 3.1 min.", "r²SCAN relaxation in a fixed cell, 5 runs (spin-polarised, cell with vacuum): from 18 s (8 atoms, 196 k-points, 3 steps) to 3.3 min (32 atoms, 42 k-points, 5 steps) on 16 vCPUs (AMD EPYC), summing to 7.3 min.", "r²SCAN single point, 5 runs (spin-polarised): from 34 s (8 atoms, 1,920 k-points) to 3.9 min (32 atoms, 80 k-points, cell with vacuum) on 16 vCPUs (AMD EPYC), summing to 10 min.", "r²SCAN single point, 4 runs (spin-polarised): from 28 s to 61 s (both of those: 4 atoms, 3,600 k-points) on 4 vCPUs (AMD EPYC), summing to 3.2 min.", "Together these used 5.7 vCPU-hours.", "These runs were for 5 cuts of its faces together."]}}